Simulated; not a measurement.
{"formula": "TlAsO4", "space_group": "Cmcm", "property": "band gap", "method": {"name": "HSE06, without phonons or spin–orbit coupling, but for the values that name the coupling", "program": "dft", "known_error": "In our tests on 150 semiconductors to which it gave 1 to 4 eV, HSE06 missed the measured gap by 0.3 eV on average, and was up to about 1 eV too narrow in ionic ones."}, "notes": ["The change that spin–orbit coupling makes to the gap is from HSE06 made self-consistent with it.", "Coordinates of k are in the reciprocal axes of the conventional cell."], "values": {"band_gap_eV": 2.09, "gap_type": "indirect", "valence_top_at": "zone-boundary point k = (0, 1, 0)", "conduction_bottom_at": "Γ", "least_direct_gap_eV": 2.43, "least_direct_gap_at": "Γ", "band_gap_with_spin_orbit_eV": 2.08, "least_direct_gap_with_spin_orbit_eV": 2.45}, "structure": {"cell": {"a": 5.707, "b": 8.176, "c": 7.25}, "sites": [["Tl", "4a", 0, 0, 0], ["As", "4c", 0, 0.359, 0.25], ["O", "8f", 0, 0.2591, 0.0478], ["O", "8g", 0.2454, 0.4792, 0.25]], "relaxed_in": "r²SCAN", "starting_structure": "a calculated one from the Open Quantum Materials Database"}, "ground_state": {"method": "r²SCAN", "program": "dft", "energy_above_hull_meV_per_atom": 0, "band_gap_eV": 1.11, "band_gap_with_spin_orbit_eV": 1.12, "magnetic_order": "none"}, "run_times": {"this_property": ["HSE06 single point with band energies (12 atoms, 108 k-points, bands at 3 k-points): 44 s on 16 vCPUs (Intel Xeon).", "HSE06 single point (12 atoms, 24 k-points): 7 s on 16 vCPUs (AMD EPYC).", "HSE06+SOC single point (12 atoms, 24 k-points): 29 s on 16 vCPUs (AMD EPYC).", "Together these used 21 vCPU-minutes."]}}